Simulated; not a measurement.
{"formula": "RbHgPdBr5", "space_group": "C2/c", "property": "relaxed structure and formation energy", "method": {"name": "r²SCAN+rVV10", "program": "dft"}, "notes": ["The values with spin–orbit coupling rest on a further run, with no atom moved. All the others leave it out.", "The hull is built from a list of measured and predicted phases of these elements, in the same method. Most of those were relaxed by a learned potential and then loosely by DFT, which in a few left the potential's cell as it was.", "In our tests the cohesive energies of 22 transition metals missed by 0.4 eV per atom on average, and a compound carries its elements' errors in proportion.", "A label such as Br1 counts that element's sites, in the structure's order.", "Our list of phases has no other structure of this formula, so none was compared."], "caution": "Some of these results are doubtful; see the notes after them.", "structure": {"cell": {"a": 9.902, "b": 12.095, "c": 8.958, "beta": 104.17}, "sites": [["Rb", "4e", 0, 0.3677, 0.25], ["Hg", "4e", 0, 0.6889, 0.25], ["Pd", "4a", 0, 0, 0], ["Br", "4e", 0, 0.0831, 0.25], ["Br", "8f", 0.1376, 0.1633, 0.6083], ["Br", "8f", 0.1768, 0.4074, 0.9669]], "relaxed_in": "r²SCAN+rVV10", "before_relaxation": {"source": "a calculated one from the Alexandria database", "space_group": "C2/c", "cell": {"a": 10.976, "b": 12.642, "c": 8.859, "beta": 99.64}, "sites": [["Rb", "4e", 0, 0.3819, 0.25], ["Hg", "4e", 0, 0.712, 0.25], ["Pd", "4a", 0, 0, 0], ["Br", "4e", 0, 0.0872, 0.25], ["Br", "8f", 0.1375, 0.1456, 0.6096], ["Br", "8f", 0.155, 0.3969, 0.9446]]}}, "values": {"formation_energy_eV_per_atom": -0.81, "energy_above_hull_meV_per_atom": 73, "cohesive_energy_eV_per_atom": 2.49, "band_gap_eV": 0.86, "gap_is_direct": false, "least_direct_gap_eV": 0.88, "density_g_per_cm3": 5.06, "volume_Å3_per_atom": 32.5, "magnetic_order": "none", "formation_energy_with_spin_orbit_eV_per_atom": -0.809, "band_gap_with_spin_orbit_eV": 0.82, "least_direct_gap_with_spin_orbit_eV": 0.85, "dimensions_of_bonding": 3, "is_polar": false, "nearest_neighbours_Å": {"Pd–Br": 2.45, "Hg–Br": 2.56, "Rb–Br": 3.44}, "neighbours": {"Rb": "9 Br (7 at 3.44 to 3.55 and 2 at 4.02 Å) and 1 Hg at 3.88 Å", "Hg": "4 Br (2 at 2.56 and 2 at 2.74 Å) [HgBr₄ tetrahedron, angles 99 to 126°]", "Pd": "6 Br (2 at 2.45, 2 at 2.46 and 2 at 3.33 Å) [PdBr₄ square, angles 85 to 95°]", "Br1": "2 Pd at 2.45 Å (132° apart) and 1 Rb at 3.44 Å", "Br2": "1 Pd at 2.46 Å, 1 Hg at 2.74 Å (Pd–Br–Hg 115°) and 2 Rb at 3.52 and 4.02 Å", "Br3": "1 Hg at 2.56 Å, 1 Pd at 3.33 Å and 2 Rb at 3.45 and 3.55 Å"}, "lowest_mixture_of_other_formulas": [{"formula": "Rb2Hg2PdBr8", "space_group": "C2/m", "share_of_atoms": 0.812, "formation_energy_eV_per_atom": -0.995, "structure_is_from": "the Materials Project"}, {"formula": "PdBr2", "space_group": "P2_1/c", "share_of_atoms": 0.188, "formation_energy_eV_per_atom": -0.4, "structure_is_by_analogy": true}], "energy_above_that_mixture_meV_per_atom": 73}, "notes_on_the_results": {"notes": ["DFT reaches this structure both by itself and after a learned potential has taken the relaxation's first steps. No distortion of lower symmetry was looked for, except any that an order of spins or orbitals brings, so the crystal may be unstable against one.", "Through its 4 Br, Hg shares corners with 4 Pd. Through its 6 Br, Pd shares corners with 4 Hg and 2 Pd (Pd–Br–Pd 132°). That count leaves out Rb.", "The formation energy is relative to bcc Rb, solid Hg, fcc Pd (ferromagnetic in r²SCAN+rVV10, unlike the real metal; the moments lower that metal by about 10 meV per Pd atom) and solid Br₂.", "No moments survive from a start with parallel spins.", "The band gap is indirect, from the zone-boundary point k = (0.5, 0.5, 0) to the zone-boundary point k = (0, 1, 0). The least direct gap lies at the zone-boundary point k = (0, 1, 0). Here k is in the reciprocal axes of the conventional cell.", "In our tests on compounds of Rh, Ir, Pd, Pt or Au with oxygen or a halogen, so narrow a gap in r²SCAN+rVV10 was typically 45 to 65% narrower than HSE06's, which may itself be too wide."], "on_the_method": {"known_error": "On compounds with a large volume per atom in our tests, it missed measured formation enthalpies by 0.06 eV per atom and volumes by 1.7% on average. Its competing phases and elements may have used any of our builds. Put on one zero, their energies agreed within 0.13 meV per atom in nine of ten, but about one magnetic run in fifty ended in another state."}}, "run_times": {"relaxation_and_ground_state": ["The learned potential PET-MAD, first guess at the structure, which DFT may not use (16 atoms): 10 s on 4 vCPUs (AMD EPYC).", "r²SCAN+rVV10 single point, 2 runs (16 atoms): 18 s (24 k-points) and 27 s (18 k-points, spin-polarised) on 4 vCPUs (Intel Xeon).", "r²SCAN+rVV10 single point, 4 runs (16 atoms): from 12 s (96 k-points) to 14 s (84 k-points) on 16 vCPUs, summing to 53 s.", "r²SCAN+rVV10 relaxation, 4 runs (16 atoms): from 11 s (18 k-points, 8 steps) to 16 s (45 k-points, 2 steps) on 16 vCPUs (Intel Xeon), summing to 54 s.", "r²SCAN+rVV10 single point with band energies, 3 runs (16 atoms, 45 k-points): from 12 s (bands at 15 k-points) to 56 s (bands at 108 k-points) on 16 vCPUs (Intel Xeon), summing to 83 s.", "r²SCAN+rVV10+SOC single point with band energies (16 atoms, 24 k-points, bands at 10 k-points): 30 s on 16 vCPUs (Intel Xeon).", "Together these used 62 vCPU-minutes."]}}